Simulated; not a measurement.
{"formula": "SrMn2F6", "space_group": "P-31m", "property": "lattice thermal conductivity", "of": {"temperature_K": 600}, "method": {"name": "the phonons' Boltzmann equation with three-phonon, four-phonon and isotope scattering but none by spins, and wave-like tunnelling between branches, on forces from r²SCAN+U", "program": "The DFT code, phono3py 4.13 and FourPhonon 1.3, with our own scripts for the force constants", "known_error": "In our tests near 300 K, some in PBEsol, crystals that were too anharmonic for this method or had imaginary modes came out at 0.3 to 4 times the measured value."}, "notes": ["The crystal is taken as perfectly ordered, and any mixing of its elements on one kind of site, as in a solid solution, would usually lower the conductivity, and greatly if their masses differ widely.", "The forces are those of the ferromagnetic state that was calculated, at 0 K. Heat that the spins carry is left out, and so is their scattering of phonons. That scattering would lower the lattice's part, above all where the spins are disordered. In our test at 300 K, MnF₂, MnO and MnTe, and NiO and Fe₂O₃ with a U, came out at 0.7 to 1.4 times their measured conductivities, but Cr₂O₃ at 3.4 times.", "Wavevectors q are in the reciprocal axes of the conventional cell.", "The remaining notes are on the crystal's structure and ground state.", "In our tests on five chlorides and bromides, the gap in r²SCAN with a U was up to 1.5 eV too narrow. We have tested no fluoride, whose gap may be several eV too narrow.", "r²SCAN+U can choose the wrong magnetic order, or give one to a crystal that really has none."], "caution": "Some of these results are doubtful; see the notes after them.", "values": {"conductivity_W_per_m_K": null}, "structure": {"cell": {"a": 5.555, "c": 5.147}, "sites": [["Sr", "1a", 0, 0, 0], ["Mn", "2d", "1/3", "2/3", 0.5], ["F", "6k", 0.3552, 0, 0.2803]], "relaxed_in": "r²SCAN+U (U = 1.7 eV on Mn)", "starting_structure": "a calculated one from the Alexandria database"}, "ground_state": {"method": "r²SCAN+U", "program": "dft", "energy_above_hull_meV_per_atom": 37, "magnetic_order": "ferromagnetic", "kind_of_order_is_decided_in_this_method": false}, "notes_on_the_results": {"notes": ["The conductivity isn't settled, since in displacements as large as thermal motion's at 600 K the cubic forces are 35.4% of the harmonic ones, and we trust force constants of the lattice at rest only up to 30%. The fitted force constants give no imaginary phonon.", "Its phonons' widths are on average 10.1% of their frequencies, where we trust this perturbation theory only up to 8%. The solution itself came to 1.67 W/(m K), as a mean over directions. That and the figures below may be far off, and count as no values. In our tests, crystals that were too anharmonic mostly came out at 0.4 to 0.9 times their measured conductivities, but CuI at 4 times. The force constants were fitted to the forces in 100 randomly displaced supercells, with Born charges found by perturbation theory with PBEsol+U, on the crystal as relaxed in that, with a U of 3.9 eV on Mn.", "By direction, the solution came to 1.80 W/(m K) in the plane of a and b, and 1.41 along c.", "The heat capacity is 2.63 MJ/(m³ K). In displacements as large as classical thermal motion's, the cubic forces are 35% of the harmonic ones. The strongest bonds set that figure, which says little of a loosely held atom. Over all the modes, most of which carry little heat, the phonons' widths are on average 10.1% of their frequencies. Four-phonon collisions make 22% of the scattering of those that carry the heat.", "Half of the heat is carried by phonons below 47 cm⁻¹, and nine tenths below 152, in a spectrum that reaches 455. Half is carried by free paths of over 6.0 nm, in modes that hold 1.0% of the heat capacity. Half is carried by phonons that are faster than 2.4 km/s, and half by those that live longer than 2.4 ps. These medians follow whichever modes still carry the heat, so more scattering can raise them.", "By frequency, in steps of 25 cm⁻¹ from zero, the shares of the heat are 19, 33, 19, 9, 6, 4, 2, 2 and 2%, with 5% above 225. By branch, counted from the lowest at each wavevector, the first 6 carry 27, 28, 19, 3, 3 and 3%, and the other 21 together 17%.", "These are the 8 modes with the largest shares of the heat on this mesh of 1,331 wavevectors, each with its number of equivalent wavevectors, its frequency, speed and lifetime, and their joint share: branch 3 at q = (1/11, 0, 0), ×6, 33 cm⁻¹, 5.1 km/s, 9.3 ps, 5.3%; branch 2 at q = (1/11, 0, 1/11), ×12, 23 cm⁻¹, 3.2 km/s, 13 ps, 4.9%; branch 2 at q = (1/11, 0, 0), ×6, 20 cm⁻¹, 3.1 km/s, 20 ps, 4.3%; branch 1 at q = (1/11, 0, 1/11), ×12, 17 cm⁻¹, 2.2 km/s, 21 ps, 3.9%; branch 3 at q = (1/11, 0, 1/11), ×12, 44 cm⁻¹, 4.8 km/s, 3.7 ps, 3.2%; branch 1 at q = (1/11, 0, 0), ×6, 13 cm⁻¹, 2.1 km/s, 22 ps, 2.0%; branch 2 at q = (2/11, 0, 1/11), ×12, 37 cm⁻¹, 3.2 km/s, 5.8 ps, 1.7%; branch 1 at q = (1/11, 0, 2/11), ×12, 27 cm⁻¹, 2.7 km/s, 7.3 ps, 1.5%. The modes nearest Γ also stand for the longer waves that the mesh misses, so their shares, and those of the lowest frequencies, depend on the mesh. The four-phonon rates are sampled at random, so the lifetime and share of a mode that is scattered mostly that way can be far off.", "It would be 21% higher without four-phonon scattering, the same with one isotope of each element, and 1% lower by relaxation times, which treat every collision as resisting the flow. Tunnelling between modes gives 31% of it, or 0.51 W/(m K), which is left out of the shares of the heat above. Our own correction for the longest sound waves, which phono3py's mesh samples poorly, gives 8% of the conductivity. In grains of 100 nm, whose walls scatter every phonon, it is 1.50 W/(m K), or 90% as much. That includes 0.51 W/(m K) of tunnelling, which was calculated again with the walls' scattering added to the modes' widths. Of the heat in those grains, tunnelling aside, half is carried below 55 cm⁻¹ and nine tenths below 173, and the lowest three branches carry 70%. With tunnelling, the conductivity within such a grain is 1.62 W/(m K) along a, 1.62 along b and 1.26 along c. Tunnelling isn't calculated again for the mean values without four-phonon scattering and with one isotope of each element, but is held at 0.51 W/(m K).", "By the fitted force constants, the lowest optical mode at Γ is 81 cm⁻¹, with 70% of its kinetic energy on F and 30% on Sr; and the lowest mode of the waves that double the cell, at L, is 21 cm⁻¹, with 49% of its kinetic energy on Sr, 28% on Mn and 23% on F. Under 40 cm⁻¹ the fit can be off by tens of cm⁻¹, and can hide a weak instability. A mode can be low because its atoms are heavy, so these shares needn't show which atom is held most loosely.", "At 600 K its phonons are strongly damped. Heat then also shifts their frequencies, which is left out, and can change the value by a third or more.", "A separate calculation of its harmonic spectrum, by frozen waves, found no imaginary mode at its own wavevectors.", "The remaining notes are on the crystal's structure and ground state.", "The magnetic order is undecided, since the lowest states are too close to rank with confidence.", "The gap depends on the order: in r²SCAN+U and on the same k-points, another state, with opposed spins and no net moment, has a gap that is 0.29 eV wider."]}, "run_times": {"this_property": ["Drawing of randomly displaced supercells: 2 s on 4 vCPUs (AMD EPYC).", "r²SCAN+U single point, 82 runs (spin-polarised): from 9 s (36 atoms, 2×2×2 k-mesh) to 23 s (45 atoms, 12 k-points) on 16 vCPUs (AMD EPYC), summing to 20 min.", "r²SCAN+U single point, 22 runs (spin-polarised): from 20 s (27 atoms, 2×2×2 k-mesh) to 29 s (36 atoms, 6 k-points) on 4 vCPUs (AMD EPYC), summing to 8.9 min.", "PBEsol+U single point, 2 runs (9 atoms, spin-polarised): 5 s (80 k-points) and 12 s (324 k-points) on 4 vCPUs (AMD EPYC).", "PBEsol+U relaxation (9 atoms, 80 k-points, spin-polarised, 5 steps): 8 s on 4 vCPUs (AMD EPYC).", "PBEsol+U single point with band energies, 3 runs (9 atoms, 324 k-points, spin-polarised): from 12 s (bands at 15 k-points) to 15 s (bands at 67 k-points) on 4 vCPUs (AMD EPYC), summing to 40 s.", "PBEsol+U DFPT permittivity and Born charges with their ground state (9 atoms, 80 k-points, further k-points of its own for the field's response, spin-polarised): 15 s on 16 vCPUs (AMD EPYC).", "phono3py and FourPhonon, phonon Boltzmann transport with three-phonon scattering and randomly sampled four-phonon processes, after a fit of force constants to given forces (9 atoms, 1,331 three-phonon q-points): 5.2 min on 16 vCPUs (AMD EPYC).", "Together these used 7.4 vCPU-hours."]}}